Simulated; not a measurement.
{"formula": "FeTeS", "space_group": "Pmn2_1", "property": "band gap", "method": {"name": "HSE06, without phonons or spin–orbit coupling, but for the values that name the coupling", "program": "dft", "known_error": "In our tests on eight compounds of Cr, Fe, Co or Ni without moments, HSE06's gap was always wider than the measured one, by 0.5 to 2.3 eV, about as much as it lay above plain r²SCAN's."}, "notes": ["If this gap lies between the filled and the empty d levels of Fe, HSE06 may overstate it, since in pyrite it sets such levels over 1 eV farther apart than GW does (Zhang and Jiang, 2021, Front. Chem. 9, 747972).", "HSE06's band edges were sought on its k-mesh, at points where the ground state's bands lie at or near their edges, and where its own levels pointed to a narrower gap. So a place that symmetry doesn't fix is usually taken from those bands, and is only rough.", "The change that spin–orbit coupling makes to the gap is from HSE06 made self-consistent with it.", "Coordinates of k are in the reciprocal axes of the conventional cell."], "values": {"band_gap_eV": 1.12, "gap_type": "indirect", "valence_top_at": "near k = (0, 0, 0.33)", "conduction_bottom_at": "zone-boundary point k = (0, 0.5, 0)", "least_direct_gap_eV": 1.86, "least_direct_gap_at": "near k = (0, 0.4, 0)", "band_gap_with_spin_orbit_eV": 1.14, "least_direct_gap_with_spin_orbit_eV": 1.83}, "structure": {"cell": {"a": 3.662, "b": 5.845, "c": 4.852}, "sites": [["Fe", "2a", 0, 0.228, 0], ["Te", "2a", 0, 0.6281, 0.2032], ["S", "2a", 0, 0.8881, 0.7777]], "relaxed_in": "r²SCAN", "starting_structure": "a calculated one from the Open Quantum Materials Database"}, "ground_state": {"method": "r²SCAN", "program": "dft", "energy_above_hull_meV_per_atom": 167, "band_gap_eV": 0.7, "band_gap_with_spin_orbit_eV": 0.7, "magnetic_order": "none"}, "run_times": {"this_property": ["HSE06 single point with band energies, 2 runs (6 atoms): 10 s (54 k-points, bands at 3 k-points) and 23 s (180 k-points, bands at 9 k-points) on 16 vCPUs (AMD EPYC).", "HSE06 single point (6 atoms, 180 k-points): 15 s on 16 vCPUs (AMD EPYC).", "HSE06+SOC single point with band energies (6 atoms, 54 k-points, bands at 3 k-points): 62 s on 16 vCPUs (AMD EPYC).", "Together these used 29 vCPU-minutes."]}}